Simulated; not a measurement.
{"material": "amorphous La₀.₆Zr₀.₄O₁.₇ on Si", "family": "amorphous insulators on silicon, germanium and other cubic channels", "design": {"channel": "Si", "host": "La", "guest": "Zr", "share": 0.4, "nitrogen": 0}, "what": "one cell of amorphous La₀.₆Zr₀.₄O₁.₇", "formula": "La22Zr15O63", "method": "Quenched from the melt with the learned potential PET-MAD, which also gave the vibrations, and relaxed with its cell in r²SCAN (our DFT code). The gap with vibrations is from one snapshot, so its difference from the gap at rest is noisy. A gap is at Γ. It passes over one filled level for every 20 anions, and up to as many empty ones that are spread over fewer than ten atoms. The optical permittivity is from r²SCAN in VASP.", "check_against_measurements": {"summary": "This method failed its check, against internal photoemission from one group on 12 channels and photoemission from seven groups on silicon. Between channels, a change in the insulator's conduction edge over the channel's valence edge was 0.68 eV off (root mean square), where 0.5 was allowed and predicting no change gives 0.70. A change of insulator was 0.69 eV off for electrons, against 0.64, and 0.87 for holes, against 0.92. Without silica, both were about twice as far off as predicting no change. Against internal photoemission, the conduction edges of insulators other than silica lay 0.5 eV too low on silicon, on average, and 0.5 eV too high on germanium. Barriers for holes were 0.7 eV too high on average, and Al₂O₃'s and HfO₂'s on silicon 0.9 to 2.3 eV too high. Nine of the alloy channels weren't compared, SiGe among them. The channel's gap, which the barrier for electrons subtracts, is unchecked, as are the density, the permittivity and the bonds.", "properties": {}}, "caveats": ["By our own rule, a cell is partly crystallised if its cations' strongest Bragg peak is over half a perfect crystal's. Glassy ones have 0.15 to 0.4 of it, and some lie between.", "The hybrid's gaps of these glasses can miss those of real films by about 2 eV either way. Silica's is 9.9 eV against a measured 8.9 (Afanas'ev and Stesmans, 2000)."], "quench_ps": 13.8, "partly_crystallised": false, "density_g_cm3": 5.661, "optical_permittivity_zz": 4.149, "gap_ev": {"r2scan": 4.101, "hse06": 5.135, "dielectric_dependent_pbe0": 5.799, "dielectric_dependent_pbe0_with_vibrations": 5.472}, "cations": {"La": {"anions_around": 6.818, "median_bond_angstrom": 2.487}, "Zr": {"anions_around": 6.0, "median_bond_angstrom": 2.095}}, "largest_force_left_ev_angstrom": 0.048, "structure_from_learned_potential": {"lattice_angstrom": [[11.704, 0.0, 0.0], [0.0, 11.704, 0.0], [0.0, 0.0, 11.704]], "sites_fractional": [["O", 0.1458, 0.6405, 0.3054], ["Zr", 0.4448, 0.4205, 0.6903], ["O", 0.6547, 0.1481, 0.3857], ["O", 0.8978, 0.5805, 0.9534], ["La", 0.3532, 0.43, 0.9668], ["Zr", 0.8183, 0.7313, 0.8855], ["O", 0.7987, 0.2365, 0.1595], ["La", 0.4926, 0.9801, 0.3584], ["O", 0.1715, 0.5654, 0.9531], ["O", 0.1422, 0.755, 0.0926], ["La", 0.2402, 0.8103, 0.4058], ["O", 0.0439, 0.4685, 0.4222], ["O", 0.9062, 0.1377, 0.3611], ["O", 0.5103, 0.0129, 0.6813], ["O", 0.4706, 0.276, 0.0844], ["La", 0.5234, 0.1709, 0.7785], ["La", 0.3436, 0.9035, 0.6968], ["La", 0.9678, 0.8722, 0.1309], ["O", 0.1573, 0.2791, 0.3435], ["La", 0.5037, 0.7058, 0.8999], ["O", 0.6173, 0.0314, 0.183], ["O", 0.6033, 0.5131, 0.6285], ["Zr", 0.1431, 0.7975, 0.9156], ["La", 0.312, 0.9027, 0.0965], ["O", 0.7421, 0.1117, 0.7311], ["O", 0.6485, 0.853, 0.4783], ["O", 0.0196, 0.808, 0.4412], ["O", 0.8929, 0.9857, 0.5543], ["O", 0.6935, 0.8558, 0.9032], ["Zr", 0.8559, 0.5913, 0.1218], ["Zr", 0.6733, 0.8841, 0.0855], ["O", 0.0034, 0.2069, 0.8889], ["La", 0.2119, 0.1739, 0.5338], ["O", 0.9049, 0.6932, 0.2561], ["O", 0.3194, 0.7909, 0.9087], ["O", 0.1487, 0.793, 0.7448], ["O", 0.3658, 0.8552, 0.2706], ["O", 0.3124, 0.4511, 0.5854], ["O", 0.2479, 0.0822, 0.7], ["Zr", 0.9923, 0.983, 0.3982], ["La", 0.6742, 0.9111, 0.6815], ["La", 0.5223, 0.5449, 0.2524], ["La", 0.2963, 0.2524, 0.2078], ["O", 0.6259, 0.4069, 0.3862], ["O", 0.0043, 0.4891, 0.1472], ["O", 0.0714, 0.4377, 0.7374], ["Zr", 0.5001, 0.103, 0.056], ["O", 0.5737, 0.3795, 0.8272], ["La", 0.2085, 0.5931, 0.7112], ["Zr", 0.1522, 0.5838, 0.1294], ["O", 0.3968, 0.5528, 0.7957], ["O", 0.8188, 0.7663, 0.7167], ["O", 0.6308, 0.6298, 0.4027], ["O", 0.9675, 0.8178, 0.9097], ["O", 0.0154, 0.2597, 0.5732], ["O", 0.7976, 0.7507, 0.0669], ["O", 0.3952, 0.0815, 0.9252], ["Zr", 0.7677, 0.0971, 0.247], ["La", 0.6513, 0.3594, 0.0424], ["O", 0.7996, 0.3592, 0.8937], ["O", 0.5081, 0.5326, 0.0451], ["O", 0.8264, 0.464, 0.6528], ["La", 0.8281, 0.1324, 0.9128], ["O", 0.3946, 0.1529, 0.4129], ["O", 0.6383, 0.7853, 0.2279], ["Zr", 0.7211, 0.4995, 0.4923], ["O", 0.1513, 0.9593, 0.9679], ["La", 0.1997, 0.1469, 0.8803], ["Zr", 0.7407, 0.7701, 0.3633], ["O", 0.5166, 0.7815, 0.7199], ["O", 0.844, 0.3718, 0.4591], ["O", 0.6855, 0.6095, 0.8633], ["O", 0.3778, 0.0742, 0.1776], ["O", 0.0843, 0.9591, 0.254], ["Zr", 0.9983, 0.6393, 0.4038], ["O", 0.3977, 0.8885, 0.5024], ["O", 0.2903, 0.7087, 0.5792], ["La", 0.9857, 0.821, 0.6404], ["O", 0.2038, 0.2996, 0.0177], ["Zr", 0.5258, 0.268, 0.4252], ["O", 0.5234, 0.2859, 0.5942], ["O", 0.832, 0.6376, 0.462], ["O", 0.5104, 0.9009, 0.0353], ["O", 0.1392, 0.0029, 0.4858], ["O", 0.4161, 0.3697, 0.3285], ["La", 0.8292, 0.1743, 0.5567], ["La", 0.2585, 0.4842, 0.3944], ["Zr", 0.7128, 0.4665, 0.783], ["La", 0.0149, 0.4033, 0.9232], ["O", 0.8348, 0.9236, 0.3038], ["La", 0.4887, 0.6966, 0.5362], ["O", 0.0398, 0.6175, 0.5808], ["O", 0.7298, 0.4985, 0.1684], ["O", 0.2823, 0.4877, 0.1701], ["O", 0.635, 0.1626, 0.96], ["O", 0.8148, 0.001, 0.084], ["La", 0.9686, 0.3244, 0.3033], ["O", 0.3581, 0.3086, 0.7913], ["Zr", 0.9849, 0.4302, 0.5886], ["O", 0.391, 0.6257, 0.3737]]}, "structure_after_r2scan": {"lattice_angstrom": [[11.681, 0.211, 0.005], [0.211, 11.681, 0.341], [0.005, 0.341, 11.692]], "sites_fractional": [["O", 0.1278, 0.6322, 0.3042], ["Zr", 0.4518, 0.434, 0.6958], ["O", 0.648, 0.1518, 0.3852], ["O", 0.9066, 0.5868, 0.9676], ["La", 0.3555, 0.4463, 0.9661], ["Zr", 0.8422, 0.7366, 0.8868], ["O", 0.7952, 0.2509, 0.1606], ["La", 0.4851, 0.9802, 0.3618], ["O", 0.1708, 0.5924, 0.9454], ["O", 0.1624, 0.7635, 0.0947], ["La", 0.2247, 0.8103, 0.3738], ["O", 0.0562, 0.4542, 0.4593], ["O", 0.901, 0.133, 0.3533], ["O", 0.5141, 0.0227, 0.6641], ["O", 0.4747, 0.2853, 0.088], ["La", 0.5298, 0.1714, 0.7729], ["La", 0.3564, 0.9136, 0.7022], ["La", 0.004, 0.9214, 0.0828], ["O", 0.1477, 0.2687, 0.3373], ["La", 0.5299, 0.71, 0.8987], ["O", 0.616, 0.0335, 0.1883], ["O", 0.6068, 0.5195, 0.6303], ["Zr", 0.1716, 0.775, 0.9094], ["La", 0.3335, 0.9095, 0.0784], ["O", 0.7345, 0.114, 0.7298], ["O", 0.6395, 0.8439, 0.4698], ["O", 0.9349, 0.7973, 0.4545], ["O", 0.8727, 0.9901, 0.5558], ["O", 0.7024, 0.84, 0.919], ["Zr", 0.8534, 0.6078, 0.137], ["Zr", 0.6971, 0.887, 0.0935], ["O", 0.0106, 0.1979, 0.9275], ["La", 0.1837, 0.143, 0.5133], ["O", 0.8967, 0.6539, 0.291], ["O", 0.344, 0.8023, 0.9067], ["O", 0.1867, 0.776, 0.7367], ["O", 0.3781, 0.8598, 0.265], ["O", 0.3322, 0.4935, 0.5828], ["O", 0.2443, 0.0884, 0.6936], ["Zr", 0.9568, 0.9637, 0.3924], ["La", 0.6843, 0.9124, 0.6598], ["La", 0.5235, 0.5545, 0.2503], ["La", 0.2959, 0.2612, 0.2069], ["O", 0.6171, 0.4045, 0.3808], ["O", 0.004, 0.4887, 0.1511], ["O", 0.0848, 0.3979, 0.7548], ["Zr", 0.5056, 0.1129, 0.0583], ["O", 0.5799, 0.3922, 0.8335], ["La", 0.1895, 0.5767, 0.7], ["Zr", 0.1446, 0.5934, 0.1366], ["O", 0.3945, 0.5631, 0.794], ["O", 0.8362, 0.7883, 0.7197], ["O", 0.631, 0.6269, 0.4006], ["O", 0.9998, 0.8189, 0.8801], ["O", 0.0081, 0.2317, 0.5836], ["O", 0.8566, 0.7788, 0.0687], ["O", 0.4006, 0.0889, 0.9254], ["Zr", 0.76, 0.1067, 0.2456], ["La", 0.6557, 0.3716, 0.0453], ["O", 0.809, 0.3644, 0.8994], ["O", 0.509, 0.5464, 0.0413], ["O", 0.8101, 0.3953, 0.6506], ["La", 0.8262, 0.1504, 0.9048], ["O", 0.3875, 0.1513, 0.4157], ["O", 0.6786, 0.754, 0.2108], ["Zr", 0.7165, 0.4836, 0.4904], ["O", 0.165, 0.9595, 0.959], ["La", 0.2057, 0.166, 0.8705], ["Zr", 0.7573, 0.7539, 0.3716], ["O", 0.5266, 0.7842, 0.7096], ["O", 0.8436, 0.3682, 0.4441], ["O", 0.7114, 0.6154, 0.8497], ["O", 0.375, 0.0826, 0.1736], ["O", 0.0715, 0.9358, 0.2631], ["Zr", 0.0, 0.6285, 0.4476], ["O", 0.3708, 0.8659, 0.5075], ["O", 0.15, 0.6855, 0.5201], ["La", 0.0082, 0.8387, 0.6464], ["O", 0.2056, 0.3156, 0.0148], ["Zr", 0.5166, 0.2683, 0.4283], ["O", 0.5261, 0.2967, 0.5944], ["O", 0.8227, 0.6136, 0.4888], ["O", 0.531, 0.9112, 0.04], ["O", 0.1069, 0.964, 0.4931], ["O", 0.4078, 0.3728, 0.3293], ["La", 0.8141, 0.1791, 0.5509], ["La", 0.2572, 0.4898, 0.3973], ["Zr", 0.7185, 0.468, 0.7783], ["La", 0.0154, 0.4006, 0.9473], ["O", 0.8116, 0.9269, 0.2947], ["La", 0.4938, 0.6968, 0.5305], ["O", 0.9945, 0.5799, 0.6312], ["O", 0.7267, 0.5079, 0.1631], ["O", 0.2801, 0.4977, 0.1675], ["O", 0.6344, 0.1736, 0.9576], ["O", 0.8181, 0.0206, 0.0763], ["La", 0.9612, 0.3309, 0.2994], ["O", 0.365, 0.3201, 0.7932], ["Zr", 0.9824, 0.402, 0.6135], ["O", 0.3842, 0.6339, 0.3755]]}, "run_times": ["r²SCAN and HSE06 on the channel's crystal in our DFT code (8 atoms): 26 s on 16 vCPUs (Intel Xeon).", "melt, quench and vibrations of the glass with PET-MAD, 6 runs (100 atoms): 2,197 to 2,716 s each on 4 vCPUs (AMD EPYC).", "r²SCAN relaxation of the glass in our DFT code, 6 runs (100 atoms): 167 to 1,066 s each on 16 vCPUs (AMD EPYC, Intel Xeon).", "levels of the glass in our DFT code, once with HSE06 and twice with dielectric-dependent PBE0, 6 runs (100 atoms): 274 to 711 s each on 16 vCPUs (AMD EPYC, Intel Xeon).", "melt and quench of the insulator on the channel with PET-MAD, 10 runs (212 atoms): 546 to 983 s each on 16 vCPUs (AMD EPYC, Intel Xeon).", "r²SCAN relaxation of the stack in our DFT code, 10 runs (212 atoms): 111 to 246 s each on 16 vCPUs (AMD EPYC, Intel Xeon)."]}